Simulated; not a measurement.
{"formula": "Y5RuPt2", "space_group": "Pbam", "property": "relaxed structure and formation energy", "method": {"name": "r²SCAN", "program": "our DFT code", "known_error": "On alloys and other crystals with few anions or none in our tests, it missed measured formation enthalpies by 0.05 eV per atom and volumes by 1.5% on average. Its competing phases and elements may have used any of our builds. Put on one zero, their energies agreed within 0.13 meV per atom in nine of ten, but about one magnetic run in fifty ended in another state."}, "notes": ["A learned potential took the relaxation's first steps, and DFT finished it. No distortion of lower symmetry was looked for, except any that an order of spins or orbitals brings, so the crystal may be unstable against one.", "The values with spin–orbit coupling rest on a further run, with no atom moved. All the others leave it out. In our tests on six compounds, our DFT code and VASP differed by 0.01 eV per atom on average in the coupling's effect on the formation energy.", "The hull is built from a list of measured and predicted phases of these elements, in the same method. Most of those were relaxed by a learned potential and then loosely by DFT, which in a few left the potential's cell as it was.", "In our tests the cohesive energies of 22 transition metals missed by 0.4 eV per atom on average, and a compound carries its elements' errors in proportion.", "The states at the Fermi level are averaged over about 0.1 eV.", "A label such as Y1 counts that element's sites, in the structure's order.", "The formation energy is relative to hcp Y (ferromagnetic in r²SCAN, unlike the real metal; the moments lower that metal by about 40 meV per Y atom), hcp Ru and fcc Pt.", "Our list of phases has no other structure of this formula, so none was compared."], "values": {"formation_energy_eV_per_atom": -0.824, "energy_above_hull_meV_per_atom": 13, "cohesive_energy_eV_per_atom": 5.61, "band_gap_eV": 0.0, "states_at_fermi_level_per_eV_per_atom": 0.58, "unenhanced_sommerfeld_coefficient_mJ_per_K2_per_mol_of_atoms": 1.37, "density_g_per_cm3": 7.96, "volume_Å3_per_atom": 24.4, "magnetic_order": "none", "formation_energy_with_spin_orbit_eV_per_atom": -0.812, "band_gap_with_spin_orbit_eV": 0.0, "states_at_fermi_level_with_spin_orbit_per_eV_per_atom": 0.59, "dimensions_of_bonding": 3, "is_polar": false, "nearest_neighbours_Å": {"Y–Ru": 2.7, "Y–Pt": 2.96}, "neighbours": {"Y1": "4 Pt at 2.96 Å and 6 Y (4 at 3.46 and 2 at 3.53 Å)", "Y2": "1 Ru at 2.70 Å, 4 Pt (2 at 3.05 and 2 at 3.14 Å) and 5 Y (2 at 3.51, 1 at 3.53 and 2 at 3.60 Å)", "Y3": "2 Ru at 2.73 Å, 3 Pt (1 at 2.98, 1 at 3.03 and 1 at 3.83 Å) and 7 Y (3 at 3.46, 2 at 3.51 and 2 at 3.60 Å)", "Ru": "6 Y (2 at 2.70 and 4 at 2.73 Å) [octahedron, angles 78 to 102°]", "Pt": "9 Y (8 at 2.96 to 3.14 and 1 at 3.83 Å)"}, "lowest_mixture_of_other_formulas": [{"formula": "Y5Pt3", "space_group": "P4/ncc", "share_of_atoms": 0.556, "formation_energy_eV_per_atom": -1.088, "structure_is_from": "Alexandria"}, {"formula": "Y7Ru3", "space_group": "Pnma", "share_of_atoms": 0.278, "formation_energy_eV_per_atom": -0.326, "structure_is_by_analogy": true}, {"formula": "Y2RuPt", "space_group": "P4/mmm", "share_of_atoms": 0.167, "formation_energy_eV_per_atom": -0.85, "structure_is_from": "Alexandria"}], "energy_above_that_mixture_meV_per_atom": 13}, "structure": {"cell": {"a": 7.72, "b": 11.953, "c": 4.232}, "sites": [["Y", "2a", 0, 0, 0], ["Y", "4g", 0.1629, 0.3004, 0], ["Y", "4h", 0.1749, 0.5903, 0.5], ["Ru", "2c", 0, 0.5, 0], ["Pt", "4h", 0.04, 0.8282, 0.5]], "relaxed_in": "r²SCAN", "before_relaxation": {"source": "a calculated one from the Alexandria database", "space_group": "Pbam", "cell": {"a": 7.757, "b": 12.014, "c": 4.242}, "sites": [["Y", "2a", 0, 0, 0], ["Y", "4g", 0.1624, 0.2994, 0], ["Y", "4h", 0.1764, 0.5899, 0.5], ["Ru", "2c", 0, 0.5, 0], ["Pt", "4h", 0.0432, 0.8281, 0.5]]}}, "notes_on_the_results": {"notes": ["No lower state came from starting with parallel spins."]}, "run_times": {"relaxation_and_ground_state": ["The learned potential PET-MAD, first guess at the structure, which DFT may not use (16 atoms): 16 s on 4 vCPUs (AMD EPYC).", "Our DFT code, r²SCAN single point, 2 runs (16 atoms): 19 s (108 k-points, light settings) and 28 s (30 k-points, spin-polarised) on 4 vCPUs (Intel Xeon).", "Our DFT code, r²SCAN single point, 3 runs (16 atoms): from 12 s (108 k-points, spin-polarised, light settings) to 15 s (240 k-points) on 16 vCPUs, summing to 40 s.", "Our DFT code, r²SCAN relaxation (16 atoms, 120 k-points, 6 steps): 21 s on 16 vCPUs (Intel Xeon).", "Our DFT code, r²SCAN single point with band energies (16 atoms, 112 k-points, bands at 126 k-points): 22 s on 16 vCPUs (Intel Xeon).", "Our DFT code, r²SCAN single point with density of states (16 atoms, 48 k-points, 384-point k-mesh for the density of states): 10 s on 16 vCPUs (AMD EPYC).", "Our DFT code, r²SCAN+SOC single point with density of states (16 atoms, 48 k-points, 384-point k-mesh for the density of states): 57 s on 16 vCPUs (AMD EPYC).", "Together these used 44 vCPU-minutes."]}}